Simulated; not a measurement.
{"formula": "HfTiP2", "space_group": "P-6m2", "property": "plasma frequency and Fermi velocity", "method": {"name": "r²SCAN", "program": "The DFT code and BoltzTraP2 26.3.1", "known_error": "In our tests on 28 metals, its plasma frequencies missed the measured ones by 13% in the median and were mostly too high, most of all in the magnets Fe and FeSn, at 1.7 and 2.6 times the measured."}, "notes": ["BoltzTraP2 interpolated the bands from 762 irreducible k-points. The sums over the Fermi surface are at 300 K, without spin–orbit coupling. The plasma frequency is Drude's, unscreened. All electrons are taken to have one mean free path λ, which isn't calculated. Correlations that make electrons heavier are left out."], "structure": {"cell": {"a": 3.589, "c": 12.002}, "sites": [["Hf", "2g", 0, 0, 0.361], ["Ti", "2h", "1/3", "2/3", 0.1284], ["P", "1a", 0, 0, 0], ["P", "1d", "1/3", "2/3", 0.5], ["P", "2i", "2/3", "1/3", 0.237]], "relaxed_in": "r²SCAN", "starting_structure": "a calculated one from the Open Quantum Materials Database"}, "values": {"plasma_frequency_eV": 2.75, "rms_fermi_velocity_1e5_m_per_s": 3.7, "resistivity_times_mean_free_path_1e-16_ohm_m2": 26.0, "lowest_plasma_frequency_eV": 2.02, "highest_plasma_frequency_eV": 3.05, "resistivity_times_mean_free_path_along_best_axis_1e-16_ohm_m2": 22.3, "resistivity_times_mean_free_path_along_worst_axis_1e-16_ohm_m2": 38.8}, "ground_state": {"method": "r²SCAN", "program": "dft", "energy_above_hull_meV_per_atom": 8, "magnetic_order": "none"}, "notes_on_the_results": {"notes": ["The plasma frequency is 3.05 eV in the ab plane and 2.02 along c, with a root mean square of 2.75. On their own k-mesh, these sums have 0.35 states per eV and atom at the Fermi level.", "The resistivity times λ is 22.3 × 10⁻¹⁶ Ω m² in the ab plane and 38.8 along c, with a harmonic mean of 26.0."]}, "run_times": {"this_property": ["r²SCAN single point with band energies, 2 runs (8 atoms, 484 k-points): 33 s (bands at 63 k-points) and 47 s (bands at 148 k-points) on 4 vCPUs (Intel Xeon).", "r²SCAN single point with band energies, 5 runs (8 atoms, 484 k-points): from 10 s to 18 s (both of those: bands at 320 k-points) on 16 vCPUs, summing to 69 s.", "BoltzTraP2, band interpolation and Boltzmann transport, 4 runs (8 atoms, 9 bands): from 4 s (63 irreducible k-points) to 14 s (762 irreducible k-points) on 4 vCPUs (AMD EPYC), summing to 32 s.", "Together these used 26 vCPU-minutes."]}}